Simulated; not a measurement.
{"material": "amorphous Sb₃₃S₃₆Te₃₁", "nominal_atomic_percent": {"S": 36.0, "Sb": 33.0, "Te": 31.0}, "how_its_cells_were_made": "A learned potential (a NEP) cooled 6 melts of about 100 atoms (starting temperature 1200 K) at 0.7 K/ps, under 0.3 GPa, and another, PET-MAD, annealed them. VASP, in r²SCAN+rVV10 without spin, then relaxed each glass's atoms and volume at 0 K. The melts were cooled under a load, which was chosen to bring six trial glasses near their measured densities. So fast a quench leaves more disorder than a real glass has, and the composition may really crystallise or unmix.", "cell": "Number 3 of 6. One cell's values scatter about the glass's.", "atoms_in_the_cell": {"S": 35, "Sb": 32, "Te": 30}, "structure": {"method": "A learned potential's quench, last relaxed in r²SCAN+rVV10 by our DFT code.", "cubic_cell_side_angstrom": 14.379, "positions_angstrom": {"S": [[11.91, 3.21, 4.73], [8.48, 5.29, 9.73], [6.78, 5.84, 6.43], [14.27, 9.37, 11.24], [6.41, 9.51, 6.54], [5.56, 0.96, 1.6], [13.66, 3.89, 1.51], [6.01, 2.47, 5.57], [6.93, 12.14, 2.19], [14.27, 10.99, 0.17], [4.05, 11.69, 4.85], [7.2, 13.03, 6.2], [14.26, 13.05, 11.41], [13.95, 0.98, 6.66], [8.3, 14.25, 13.9], [11.65, 13.37, 13.91], [9.04, 3.61, 12.85], [13.6, 11.68, 7.64], [8.42, 7.78, 4.15], [3.38, 9.71, 8.7], [8.71, 0.66, 3.36], [1.49, 4.5, 11.2], [2.94, 11.23, 11.93], [10.81, 1.97, 1.31], [9.34, 11.34, 4.16], [5.83, 7.28, 9.56], [9.52, 8.79, 10.39], [2.62, 6.03, 8.1], [9.89, 10.2, 7.23], [10.26, 5.45, 2.21], [2.77, 7.39, 11.47], [0.82, 4.1, 4.63], [10.87, 12.19, 10.21], [2.21, 13.44, 8.1], [9.11, 2.94, 7.09]], "Sb": [[11.37, 9.93, 9.16], [0.99, 2.43, 9.91], [9.93, 12.88, 2.35], [9.16, 5.89, 12.09], [12.68, 11.55, 12.67], [6.35, 14.15, 3.62], [8.57, 7.48, 8.42], [4.14, 5.54, 10.54], [10.94, 4.12, 9.01], [3.8, 3.59, 5.3], [8.31, 1.86, 1.04], [12.48, 13.81, 9.19], [0.68, 6.28, 9.56], [1.14, 11.27, 10.18], [13.99, 1.93, 4.33], [13.29, 0.41, 0.67], [13.1, 5.08, 3.61], [5.32, 11.61, 7.04], [5.17, 9.9, 3.62], [4.34, 9.33, 10.98], [11.38, 11.53, 5.6], [6.1, 13.36, 0.12], [4.55, 7.85, 7.5], [8.83, 7.36, 1.76], [11.55, 3.96, 0.07], [4.04, 0.38, 7.06], [1.18, 9.23, 13.39], [6.91, 3.61, 7.64], [0.08, 9.83, 3.21], [0.63, 13.16, 6.24], [8.6, 5.36, 4.73], [8.59, 12.85, 8.23]], "Te": [[11.88, 5.8, 11.21], [5.51, 5.52, 13.1], [11.37, 8.33, 13.6], [12.12, 8.66, 4.33], [12.63, 13.18, 3.26], [1.23, 7.36, 2.25], [13.56, 7.75, 6.65], [3.26, 7.55, 4.37], [1.39, 9.43, 5.75], [13.89, 4.07, 8.08], [6.14, 2.88, 12.69], [13.78, 7.07, 14.19], [7.28, 11.14, 10.8], [1.52, 13.63, 0.49], [10.86, 6.32, 6.97], [6.92, 4.72, 2.33], [5.36, 8.91, 0.03], [3.51, 1.79, 12.42], [10.73, 9.64, 1.64], [10.64, 14.2, 6.91], [5.71, 13.45, 10.69], [7.51, 10.5, 13.57], [2.92, 1.03, 4.46], [2.26, 1.94, 0.51], [13.22, 2.21, 12.56], [7.67, 0.78, 9.67], [3.64, 10.68, 1.32], [3.6, 2.6, 8.66], [4.22, 4.9, 2.71], [11.06, 1.43, 10.97]]}}, "density": {"method": "The volume that VASP's r²SCAN+rVV10 gave after the learned potential's quench.", "known_error": "It was about 4% under the measured density in 32 chalcogenide glasses and films.", "g_per_cm3": 4.94}, "thermal_conductivity": {"method": "Calculated by the harmonic theory of Allen and Feldman, in r²SCAN+rVV10 without spin, by our plane-wave PAW DFT code. That relaxed the cell's atoms again at its volume, to 0.003 eV/Å, and found its force constants by perturbation theory, at 300 eV and Γ. They were interpolated to 4×4×4 wavevectors, with the long-ranged forces of the Born charges. A mode's diffusivity sums its couplings to the others by the heat flux, and we gave that sum's delta function a Gaussian's standard deviation of 0.38 meV, which is four spacings of the lower half of the modes. The modes have Bose–Einstein statistics, and the structure is frozen at every temperature. Anharmonicity, the long free paths of sound waves, any electrons' heat and a film's interfaces are left out.", "known_error": "It usually reads low, and it failed its check on changes. For about 35 chalcogenide glasses and films at room temperature, it gave a median of about 0.75 of the measured value, and 0.6 to 1.15 for eight in ten. Most bulk selenides read about 0.7, as did Ge₂Sb₂Te₅, the best-measured film, while one laboratory's films and two Te-rich glasses mostly read high. It followed the changes among bulk Ge–Ga–Se glasses, but among like tellurides it did worse than assuming none. Other temperatures are unchecked, and many such glasses soften or crystallise below 600 K.", "cautions": ["Some of these results are doubtful; see the notes after them."], "at_300_k_w_per_m_k": 0.183, "along_x_y_and_z_at_300_k_w_per_m_k": [0.201, 0.17, 0.178], "by_temperature_w_per_m_k": {"100 K": 0.159, "150 K": 0.172, "200 K": 0.178, "250 K": 0.181, "300 K": 0.183, "400 K": 0.185, "500 K": 0.186, "600 K": 0.186}, "notes_on_the_results": {"cautions": ["In this cell, some interpolated modes away from Γ are imaginary, and are left out."]}}, "run_times": ["r²SCAN+rVV10 relaxation, perturbation theory with a field and Allen–Feldman sums in our DFT code (97 atoms): 740 s on 16 vCPUs (AMD EPYC)."]}